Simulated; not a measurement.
{"formula": "Y2IrPtC", "space_group": "P4/mmm", "property": "Bader charges", "method": {"name": "r²SCAN, with Bader's analysis of the density", "program": "our DFT code", "known_error": "In our tests on over 100 crystals, our DFT code's and VASP's mean charges of an element differed by 0.01 e in the median, and by about 0.3 e at most, in perchlorates, where our DFT code's match a calculation with all the electrons."}, "notes": ["A Bader charge is not an oxidation state: in a salt it's usually smaller, and in an alloy it also counts how the atoms share the space.", "Our own script averages the atoms' charges, and gives any maximum of the density on a bond between two like atoms of a non-metal or metalloid to those atoms.", "Electrons between the atoms, as in an electride, count as an atom's unless the density has a maximum there.", "The values leave out spin–orbit coupling."], "structure": {"cell": {"a": 4.972, "c": 3.796}, "sites": [["Y", "2e", 0, 0.5, 0.5], ["Ir", "1a", 0, 0, 0], ["Pt", "1c", 0.5, 0.5, 0], ["C", "1b", 0, 0, 0.5]], "relaxed_in": "r²SCAN", "starting_structure": "a calculated one from the Alexandria database"}, "values": {"mean_charges_e": {"Y": 1.84, "Ir": -0.6, "Pt": -1.65, "C": -1.44}, "mean_basin_volumes_Å3": {"Y": 14.4, "Ir": 23.1, "Pt": 30.5, "C": 11.5}}, "ground_state": {"method": "r²SCAN", "program": "our DFT code", "energy_above_hull_meV_per_atom": 71, "magnetic_order": "none"}, "run_times": {"this_property": ["Our DFT code, r²SCAN single point with Bader charges (5 atoms, 882 k-points): 13 s on 4 vCPUs (AMD EPYC)."]}}